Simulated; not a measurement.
{"fragment": "SiH3SiH2", "formula": "Si2H5", "covered_by": "CO*, 12 in the cell, or 9.6 a nm²", "face": "tetragonal WSi₂(112)", "about": "Part of a network of reactions for the thermal atomic layer deposition of WSi2 on itself. The slab was cut from the crystal at rev-vdW-DF2's lattice (a = 3.226, c = 7.858 Å), and is 8.4 Å thick, with its lowest 57% of atoms held and Si outermost. In rev-vdW-DF2 it had the lowest surface energy of 19 endings of 9 low-index faces that aren't polar, each in its smallest cell, at chemical potentials midway between those of the film's equilibria with its two neighbouring solids. In rev-vdW-DF2's tests of this slab with Cl, CO and an adatom, a finer k-mesh than the energies' moved an energy of adsorption by up to 0.005 eV (0.3%), a wider cell (where the site was the same) by 0.04 eV (2.4%), and more held layers by 0.09 eV (5.5%), where the percentages are of those energies' mean size. Its outer atoms shift off their symmetric places, in patterns that lie within 0.02 eV a cell of one another. The film is taken to be this form of the crystal, though it may grow in another, or be amorphous.", "method": "Plane-wave PAW DFT in our DFT code. rev-vdW-DF2 made the structures and vibrations, from starts that learned potentials proposed, and r²SCAN+rVV10, optB88-vdW and RPBE are single points on those structures. optB88-vdW is close kin to rev-vdW-DF2, so their agreement shows little. RPBE has no dispersion, so it binds large fragments too weakly, to the slab and to each other. A star marks what is adsorbed. Energies are electronic, with no zero-point energy unless they say so. PET-MAD ran with D3 dispersion. The slab is W24Si60, with its lowest 48 atoms held, in a cell of 1.24 nm² by 27.5 Å, with a dipole correction. Its k-mesh is 2×2 shifted for structures and 3×3 for energies, which are extrapolated from a Gaussian smearing of 0.2 eV. Each energy had a search for lower electronic states. rev-vdW-DF2's also tested for a magnet, and the other methods have spin only where it found one. In a bond or a structure the slab's atoms are marked (s) and the layer's (l), and z is from the slab's highest atom under the layer alone. Atoms count as bonded within 1.22 times the sum of their covalent radii plus 0.1 Å, and hollows of different stacking aren't told apart. Wavenumbers are with the slab held still, so by the reduced mass the stretch of a bond to one of its atoms is too low, by up to about half where that atom is much the lighter. The layer is held still too, so the stretch of a heavy atom's bond to one of its light atoms can be several times too low. The layer's copies are spectators, and whatever the equation names is added to them. Every structure has that same count, which stay whole on the slab but are arranged anew, and its energy is taken against the layer alone, as its own search arranged it, which needn't be the lowest way. What is added can squeeze the spectators into the rest of a small cell, which can cost more than on a wide face at this coverage. Only a metal atom that is added, bare or in a complex, may bond to spectators, and not if one of its ligands is their like. Any other bond to one counts as another species, and so as another step. Whether such a layer would form, or last at a process's temperature, isn't tested here.", "the_layer_alone_in_rev-vdW-DF2": {"copies_by_their_bonds": {"C to 2 Si": 5, "C to 1 W": 3, "C to 1 Si and 1 W": 3, "C to 1 Si": 1}, "it_rebuilds_the_face": "It moves atoms of the slab by up to about 1.7 Å."}, "known_errors": ["Against 9 binding energies of H, O and small molecules on Ru, Rh and Ir, derived from measurements, the mean absolute error was 0.33 eV (29% of the mean size) in rev-vdW-DF2, 0.49 (43%) in r²SCAN+rVV10, 0.33 (29%) in optB88-vdW and 0.29 (25%) in RPBE. In rev-vdW-DF2, all of them were too strong. RPBE's error is mostly that of NH₃ and two alkanes, which it binds too weakly or not at all. In rev-vdW-DF2, 7 differences between them of over 0.2 eV (0.61 on average) were 25% off, and 100% had the right sign. So rev-vdW-DF2 missed our pass mark (0.2 eV and 25%, with differences under 50% off and 85% right in sign). Trends between faces are barely tested. No measured case had a halogen, a precursor or a large ligand, or was on Mo or a compound.", "That check is of clean faces. Among spectators only two values were checked, water's binding among O on Ru and CO's barrier to burning among O on Rh (with 0.44 of a layer, against the measured 0.5), and the mean absolute error was 0.18 eV (20% of the mean size) in rev-vdW-DF2, 0.33 (37%) in r²SCAN+rVV10, 0.18 (21%) in optB88-vdW and 0.27 (30%) in RPBE. These are too few for a pass.", "A lower arrangement may exist. A fragment that is no step's reactant has seldom had such a start.", "Of 161 random states and tops on covered faces, a search twice as long from another seed found one lower by over 0.1 eV for 29 (18%), by 1.12 eV at most, and only a higher one for 25. It found one for 1 of the 2 that had none.", "In 14 random cases with no spin in the narrower cells, VASP's r²SCAN+rVV10 gave the saddles' heights over their two ends within 0.008 eV of this program's on average (1.0% of their mean size), and 0.04 eV at worst."], "search": "The learned potential PET-MAD relaxed 124 starts, and then 64 changes to the lowest. Some were set aside, as two spectators came within bonding distance (35 starts); it bonded to a spectator (23 starts); one of the slab's atoms left its site (12 starts). Another learned potential relaxed the lowest again. DFT relaxed 4 of the proposed structures.", "reaction": "2 SiH4(g) → SiH3SiH2* + 1.5 H2(g)", "its_energy_eV": {"covered": {"r²SCAN+rVV10": -0.29, "optB88-vdW": -0.33, "RPBE": 0.49, "signs": "differ, but only by RPBE's"}, "clean": {"rev-vdW-DF2": -0.96, "r²SCAN+rVV10": -1.01, "optB88-vdW": -0.98, "RPBE": -0.41}}, "rise_from_the_clean_face_eV": {"r²SCAN+rVV10": 0.72, "optB88-vdW": 0.64, "RPBE": 0.9, "signs": "agree"}, "in_rev-vdW-DF2": {"bonded": "Si to 1 Si", "bonded_on_the_clean_face": "Si to 1 Si", "bonds_to_the_slab_Å": {"Si1–Si(s)": [2.38]}, "own_bonds_Å": {"Si1–H2": 1.49, "Si1–H3": 1.5, "Si1–Si4": 2.36, "Si4–H5": 1.49, "Si4–H6": 1.49, "Si4–H7": 1.49}, "bader_charge_e": 0.22, "bader_charges_e": {"Si1": 1.29, "H2": -0.61, "H3": -0.61, "Si4": 2.05, "H5": -0.63, "H6": -0.62, "H7": -0.64}, "work_function_eV": {"the_layer_alone": 5.46, "with_it": 5.5}, "wavenumbers_cm-1": "75 81 108 119 180 243 339 425 483 516 667 684 848 888 916 922 2110 2153 2160 2186 2204", "to_the_nearest_spectators_Å": ["H2–O(l) 2.61", "Si1–O(l) 3.11", "H6–O(l) 3.15"], "structure_Å": "Si1 0.00 0.00 2.84; H2 0.46 1.37 3.19; H3 -1.32 -0.24 3.52; Si4 1.53 -1.55 3.73; H5 1.57 -1.20 5.18; H6 2.90 -1.43 3.16; H7 1.04 -2.95 3.59; Si(s) -0.74 -0.03 0.57; O(l) 0.00 3.47 1.72; O(l) -2.28 0.72 0.85; O(l) 5.57 -2.37 1.78"}, "doubts": ["Some of these results are doubtful; see the notes after them."], "notes_on_the_results": {"doubts": ["SiH3SiH2*, with the layer, moves an atom of the slab by about 1.76 Å, so it doesn't simply lie on the face as that was cut.", "In rev-vdW-DF2 1 of 4 starts of SiH3SiH2* didn't stay as they were. The lowest of those bonded to a spectator, or changed or pushed off one, 0.64 eV below the given state, which may be short-lived.", "The layer itself may not last. In rev-vdW-DF2 a structure of it in which one of the slab's atoms left its site lay 1.03 eV lower, and was set aside."]}, "run_times": ["a search for a fragment's layers with the learned potential PET-MAD (140 atoms): 8,206 s on 16 vCPUs (AMD EPYC).", "anneals by molecular dynamics, and relaxations with a learned potential, and not DFT (108 atoms): 87 s on one shared H100.", "relaxations with a learned potential, and not DFT, 2 runs (108 to 115 atoms): 2 s each on one shared H100.", "rev-vdW-DF2 relaxation of a slab in our DFT code, 9 runs (108 to 115 atoms): 105 to 400 s each on 16 vCPUs (AMD EPYC, Intel Xeon).", "rev-vdW-DF2 single point on a slab in our DFT code, with a search for lower electronic states, 6 runs (108 to 115 atoms): 23 to 794 s each on 16 vCPUs (AMD EPYC, Intel Xeon).", "a search for a fragment's poses with the learned potential PET-MAD (91 atoms): 154 s on 16 vCPUs (AMD EPYC).", "a search for a fragment's poses among spectators with the learned potential PET-MAD (115 atoms): 1,334 s on 16 vCPUs (Intel Xeon).", "r²SCAN+rVV10 single point on a slab in our DFT code, with a search for lower electronic states, 3 runs (108 to 115 atoms): 238 to 375 s each on 16 vCPUs (Intel Xeon).", "optB88-vdW single point on a slab in our DFT code, with a search for lower electronic states, 3 runs (108 to 115 atoms): 50 to 73 s each on 16 vCPUs (AMD EPYC, Intel Xeon).", "RPBE single point on a slab in our DFT code, with a search for lower electronic states, 3 runs (108 to 115 atoms): 48 to 94 s each on 16 vCPUs (AMD EPYC, Intel Xeon).", "rev-vdW-DF2 force constants of an adsorbate by finite differences in our DFT code, 2 runs (115 atoms): 310 to 485 s each on 16 vCPUs (Intel Xeon)."]}